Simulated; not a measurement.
{"formula": "Li8TaO6", "space_group": "P-1", "property": "surface energy and band edges", "of": {"face": "(0 1 -1)", "termination": "O, with Li at 0.33 Å beneath it as cut"}, "method": {"name": "r²SCAN on a slab, with HSE06 for the band edges that are marked so", "program": "dft"}, "notes": ["The cut parts a slightly buckled plane of atoms, and a face that ends in the whole plane can have very different values.", "The cut breaks 37.4 Li–O (1.85 to 2.24 Å) bonds per nm², for the two new faces together.", "The slab is bare and stoichiometric. A learned potential (PET-OMat) chose its cut and starting positions, from which r²SCAN relaxed it, with its middle held.", "The values leave out spin–orbit coupling.", "The remaining notes are on the crystal's structure and ground state.", "The magnetic orders were compared without spin–orbit coupling, which is strong on Ta, and can change which is lowest.", "r²SCAN can choose the wrong magnetic order, or give one to a crystal that really has none."], "caution": "Some of these results are doubtful; see the notes after them.", "structure": {"cell": {"a": 5.33, "b": 5.446, "c": 5.932, "alpha": 91.01, "beta": 116.07, "gamma": 118.96}, "sites": [["Li", "2i", 0.1293, 0.2355, 0.636], ["Li", "2i", 0.2625, 0.4973, 0.3674], ["Li", "2i", 0.3009, 0.6301, 0.9745], ["Li", "2i", 0.4126, 0.8986, 0.6481], ["Ta", "1a", 0, 0, 0], ["O", "2i", 0.1291, 0.9052, 0.7542], ["O", "2i", 0.1541, 0.7629, 0.2442], ["O", "2i", 0.4783, 0.3917, 0.2388]], "relaxed_in": "r²SCAN", "starting_structure": "a calculated one from the Open Quantum Materials Database", "slab": {"atoms": 150, "thickness_A": 20.2, "surface_cell": {"a": 5.33, "b": 12.04, "gamma": 89.2}}}, "values": {"surface_energy_J_per_m2": null, "ionisation_energy_eV": null, "electron_affinity_eV": null}, "ground_state": {"method": "r²SCAN", "program": "dft", "energy_above_hull_meV_per_atom": 91, "magnetic_order": "antiferromagnetic"}, "notes_on_the_results": {"notes": ["Those differ slightly, which adds to the error of any difference between the runs, and can by itself fail a check.", "The slab, or the cell that it's set against, may not have kept the crystal's state of spins and orbitals, since the slab has under a quarter of that cell's gap. So its figures are unreliable, and none is given as a value.", "The remaining notes are on the crystal's structure and ground state.", "The crystal's relaxation began in space group R-3 with 15 atoms in the primitive cell, and didn't keep that symmetry.", "Without a U, the gap in r²SCAN of a compound with moments on an open d shell can be several times too narrow."], "on_the_method": {"known_error": "None applies, since it gives no value."}}, "run_times": {"this_property": ["The learned potential PET-OMat, first guess at the structure, which DFT may not use (30 atoms): 20 s on 4 vCPUs (AMD EPYC).", "The learned potential PET-OMat, screening and relaxations of candidate slabs, 4 runs: from 2.4 min (at most 96 atoms, 1 face) to 18 min (at most 200 atoms, 10 faces) on 16 vCPUs, summing to 30 min.", "r²SCAN relaxation in a fixed cell, 8 runs (spin-polarised, cell with vacuum): from 88 s (90 atoms, 12 k-points, 7 steps) to 22 min (150 atoms, 21 k-points, 17 steps) on 16 vCPUs, summing to 52 min.", "r²SCAN relaxation in a fixed cell, 2 runs (90 atoms, spin-polarised, cell with vacuum): 8 s (10 k-points, 8 steps) and 8 s (21 k-points, 2 steps) on one H100 GPU.", "r²SCAN single point, 6 runs (spin-polarised, cell with vacuum): from 28 s (90 atoms, 8 k-points) to 6.6 min (150 atoms, 50 k-points) on 16 vCPUs (AMD EPYC), summing to 17 min.", "r²SCAN single point (30 atoms, 126 k-points, spin-polarised): 63 s on 4 vCPUs (Intel Xeon Platinum 8488C).", "r²SCAN single point, 4 runs (30 atoms): from 4 s (850 k-points) to 5 s (935 k-points, spin-polarised) on one H100 GPU, summing to 19 s.", "r²SCAN single point (150 atoms, 55 k-points, spin-polarised, cell with vacuum): 16 min on 32 vCPUs (AMD EPYC).", "HSE06 single point with band energies (30 atoms, 30 k-points, bands at 1 k-point, spin-polarised): 20 s on 16 vCPUs (AMD EPYC).", "r²SCAN single point with band energies, 2 runs (30 atoms, bands at 1 k-point, spin-polarised): 7 s (30 k-points) and 14 s (80 k-points) on 16 vCPUs (Intel Xeon).", "HSE06 single point, 2 runs (90 atoms, 8 k-points, spin-polarised, cell with vacuum): 4.9 to 16 min each on 16 vCPUs.", "Together these used 41 vCPU-hours and 35 s of an H100.", "These runs were for 3 cuts of its faces together."]}}